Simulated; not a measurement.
{"formula": "Cs2LiAsO4", "space_group": "Cmc2_1", "property": "Seebeck coefficient against doping and temperature", "of": {"carriers": "holes"}, "method": {"name": "Boltzmann equation at a constant relaxation time, on HSE06's bands with spin–orbit coupling, as our own script fitted them to its levels and r²SCAN's", "program": "The DFT code and BoltzTraP2 26.3.1", "known_error": "In our only tests with gaps over 1 eV in r²SCAN, on three oxides and TiCoSb, whose gaps reach 2.2 eV, it fell short of all 14 measured coefficients, typically by a third. Our checks add no k-points between the lines that a note describes, so a value can occasionally be off by several times what they show, above all where many bands cross near an edge, as in a supercell."}, "notes": ["Each mass is that of one parabolic band with as many holes and the same conductivity or Seebeck coefficient.", "While one sign of carrier conducts, the coefficient depends on how the relaxation time changes with energy, and not on its length. The second set of values has scattering in proportion to the density of states, which in doped crystals missed measurements by more, nearly always falling short, and sometimes had the wrong sign.", "Doping only moves the Fermi level in the static crystal's bands, which is crude at 10²¹ per cm³. Phonon drag and polarons are left out, and whether the crystal can be so doped or so heated isn't calculated.", "The remaining notes are on the crystal's structure and ground state.", "The gap in r²SCAN is typically 20 to 30% too narrow, by our tests."], "caution": "Some of these results are doubtful; see the notes after them.", "structure": {"cell": {"a": 5.979, "b": 12.261, "c": 8.201}, "sites": [["Cs", "4a", 0, 0.0664, 0], ["Cs", "4a", 0, 0.3953, 0.1466], ["Li", "4a", 0, 0.2067, 0.4165], ["As", "4a", 0, 0.3017, 0.7023], ["O", "4a", 0, 0.1658, 0.6586], ["O", "4a", 0, 0.3619, 0.5152], ["O", "8b", 0.2321, 0.3383, 0.8073]], "relaxed_in": "r²SCAN", "starting_structure": "a measured one from the Crystallography Open Database"}, "values": {"net_doping_per_cm3": [1e+18, 1e+19, 1e+20, 1e+21], "seebeck_coefficient_microvolt_per_K": {"300 K": [766, 568, 369, 171], "600 K": [825, 626, 428, 230], "900 K": [865, 666, 468, 270]}, "seebeck_coefficient_with_scattering_by_density_of_states_microvolt_per_K": {"300 K": [742, 544, 345, 148], "600 K": [801, 602, 404, 206], "900 K": [849, 650, 452, 255]}, "seebeck_coefficient_by_axis_microvolt_per_K": {"a": {"300 K": [767, 569, 370, 170], "600 K": [822, 623, 425, 226], "900 K": [861, 663, 464, 267]}, "b": {"300 K": [null, null, null, null], "600 K": [null, null, null, null], "900 K": [914, 716, 517, 320]}, "c": {"300 K": [762, 564, 366, 175], "600 K": [836, 638, 440, 243], "900 K": [874, 675, 477, 279]}}, "conductivity_over_relaxation_time_1e18_per_ohm_m_s": {"300 K": [0.0038, 0.038, 0.38, 3.5], "600 K": [0.0024, 0.024, 0.24, 2.2], "900 K": [0.0017, 0.017, 0.17, 1.6]}, "conductivity_over_relaxation_time_by_axis_1e18_per_ohm_m_s": {"a": {"300 K": [0.0092, 0.092, 0.91, 8.6], "600 K": [0.0058, 0.058, 0.57, 5.3], "900 K": [0.004, 0.04, 0.4, 3.8]}, "b": {"300 K": [null, null, null, null], "600 K": [null, null, null, null], "900 K": [8.5e-05, 0.00085, 0.0085, 0.084]}, "c": {"300 K": [0.0021, 0.02, 0.2, 1.8], "600 K": [0.0014, 0.014, 0.14, 1.3], "900 K": [0.001, 0.01, 0.1, 0.97]}}, "fermi_level_below_the_valence_band_top_eV": {"300 K": [-0.18, -0.12, -0.06, 0.01], "600 K": [-0.41, -0.29, -0.17, -0.04], "900 K": [-0.66, -0.48, -0.3, -0.12]}, "conductivity_mass_in_electron_masses": {"300 K": [7.4, 7.5, 7.5, 8.0], "600 K": [12, 12, 12, 13], "900 K": [16, 16, 17, 17]}, "seebeck_mass_in_electron_masses": {"300 K": [8.3, 8.3, 8.2, 7.4], "600 K": [6.5, 6.5, 6.5, 6.2], "900 K": [5.9, 5.9, 5.9, 5.8]}, "highest_power_factor_over_relaxation_time_1e10_W_per_m_K2_s": {"300 K": 10, "600 K": 12, "900 K": 12}, "doping_at_that_power_factor_per_cm3": {"300 K": 9e+20, "600 K": 1e+21, "900 K": 1e+21}, "seebeck_coefficient_at_that_power_factor_microvolt_per_K": {"300 K": 184, "600 K": 230, "900 K": 270}, "gap_of_these_bands_eV": 5.82}, "ground_state": {"method": "r²SCAN", "program": "dft", "energy_above_hull_meV_per_atom": 0, "magnetic_order": "none"}, "notes_on_the_results": {"notes": ["The holes are so heavy that they may hop rather than move in bands, which the calculation assumes.", "The bands are r²SCAN's, corrected by a fit to HSE06's own levels at 38 k-points. Near the edges the fit misses a point that is left out of it by about 1 meV, on average.", "The bands have a gap of 5.82 eV, against a gap of 4.78 eV in r²SCAN with spin–orbit coupling.", "Within 0.3 eV of their top, the valence bands have maxima at the zone-boundary point k = (0, 1, 0) (one valley), at the zone-boundary point k = (0, 1, 0.5) (one valley, 0.03 eV lower), at the zone-boundary point k = (0, 1, 0) (one valley, 0.10 eV lower), at Γ (one valley, in one spin–orbit branch, 0.15 eV lower) and further off at other points. Here k is in the reciprocal axes of the conventional cell. Valleys with a barrier of under 15 meV between them count as one. Where the coupling parts the spins, a valley that is named for a point may lie beside it. Where two bands cross, the interpolation can make the crossing look like a valley.", "The sums count the calculated bands' states within 1.2 eV of the band edges, with BoltzTraP2's limit on the Fermi function's argument (fd._FD_XMAX) set to 60. For the second set, our script finds the mean squared velocity at each energy in bins of 0.005 meV, on up to eight randomly shifted k-meshes.", "BoltzTraP2 interpolated the bands from 337 k-points that symmetry leaves distinct, and misses further points near the edges by about 1 meV. The crystal's lattice planes lie up to 8.2 Å apart, so each k-point near a band edge was put on a line of 16 across the zone, at right angles to those planes. As a check, the sums were repeated with lines of half as many, and with a Fourier series that is smoother from one line to the next, each time with other random shifts. That changes the given tables of Seebeck coefficients and conductivities by 2% or less, with a coefficient's size taken as at least 86 μV/K and at most 500. The values along an axis are null wherever it conducts under 2% as well as the best, since the fit's errors of a few meV can exceed the bands' own dispersion along it.", "The values without an axis are for grains of all orientations side by side. It can conduct under 5% as well along b as it does at best, so the coefficient there is of little use.", "The highest power factor is sought among the dopings of 10¹⁷ to 10²¹ per cm³ that give the coefficient the carriers' own sign, and leave the Fermi level within 0.5 eV of the gap. At 600 and 900 K it is still rising at one of those limits."]}, "run_times": {"this_property": ["r²SCAN+SOC single point with band energies, 4 runs (16 atoms, 45 k-points): from 12 s (bands at 8 k-points) to 60 s (bands at 37 k-points) on 16 vCPUs, summing to 2.6 min.", "Gaussian-process model of a hybrid's correction to the bands, 3 runs: 2 s each on 4 vCPUs (AMD EPYC), summing to 6 s.", "HSE06+SOC single point with band energies, 2 runs (16 atoms, 18 k-points, light settings): 2.6 min (bands at 18 k-points) and 2.9 min (bands at 12 k-points) on 16 vCPUs (AMD EPYC).", "r²SCAN+SOC single point with band energies, 2 runs (16 atoms, 45 k-points): 88 s (bands at 119 k-points) and 2.3 min (bands at 118 k-points) on 16 vCPUs (Intel Xeon).", "BoltzTraP2, band interpolation and Boltzmann transport, 3 runs (16 atoms, 32 bands): from 28 s to 36 s (both of those: 337 irreducible k-points) on 4 vCPUs (AMD EPYC), summing to 95 s.", "BoltzTraP2, band interpolation and search for valleys (16 atoms, 32 bands, 106 irreducible k-points): 3 s on 4 vCPUs (AMD EPYC).", "Together these used 3.3 vCPU-hours."]}}